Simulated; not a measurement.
{"formula": "SrRu(BO3)2", "space_group": "R-3", "property": "altermagnetism and spin splitting", "method": {"name": "r²SCAN", "program": "dft", "known_error": "Its classing of a given order agreed with a second analysis for all 137 antiferromagnets in our tests, so it is as sure as the calculated order and structure."}, "notes": ["The remaining notes are on the crystal's structure and ground state.", "r²SCAN can choose the wrong magnetic order, or give one to a crystal that really has none."], "caution": "The crystal's structure or ground state is in some doubt; see the notes after the results.", "structure": {"cell": {"a": 4.891, "c": 16.62}, "sites": [["Sr", "3a", 0, 0, 0], ["Ru", "3b", 0, 0, 0.5], ["B", "6c", 0, 0, 0.2324], ["O", "18f", 0.0315, 0.4133, 0.9033]], "relaxed_in": "r²SCAN", "starting_structure": "a calculated one from the Open Quantum Materials Database"}, "values": {"is_altermagnet": false, "largest_spin_moment_within_a_sphere_μB": 1.15}, "ground_state": {"method": "r²SCAN", "program": "dft", "energy_above_hull_meV_per_atom": 71, "magnetic_order": "antiferromagnetic"}, "notes_on_the_results": {"notes": ["In the calculated order, spins are opposed in 2/3 of the Ru–Ru pairs at 4.89 Å and in 1/3 at 6.22 Å. The real crystal's pattern can be another.", "It isn't an altermagnet, since a translation takes one spin's atoms to the other's, which makes the two spins' bands the same at every k-point. None of the orders that were searched is one.", "The remaining notes are on the crystal's structure and ground state.", "In its magnetic order, a distortion strains the crystal by up to 2.2% and shifts atoms by up to 0.04 Å, which is averaged out in the structure that is given.", "Without a U, the gap in r²SCAN of a compound with moments on an open d shell can be several times too narrow.", "The ground state leaves out spin–orbit coupling, which is strong on Ru, and can change or remove the moments, and with them the order and any gap."]}}